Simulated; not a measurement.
{"formula": "Ga2Po5", "space_group": "I4/m", "property": "Bader charges", "method": {"name": "r²SCAN+rVV10, with Bader's analysis of the density", "program": "our DFT code", "known_error": "In our tests on over 100 crystals, our DFT code's and VASP's mean charges of an element differed by 0.01 e in the median, and by about 0.3 e at most, in perchlorates, where our DFT code's match a calculation with all the electrons."}, "notes": ["Sites are numbered by element in the order of the structure's list, and are given only where an element's atoms differ by 0.05 e or more.", "A Bader charge is not an oxidation state: in a salt it's usually smaller, and in an alloy it also counts how the atoms share the space.", "Our own script averages the atoms' charges, and gives any maximum of the density on a bond between two like atoms of a non-metal or metalloid to those atoms.", "The values leave out spin–orbit coupling.", "The remaining notes are on the crystal's structure and ground state.", "Nearly all the compounds of Po from which the hull is built are copies of like elements' compounds, so a missing competing phase is likelier than usual.", "The ground state's two gaps alone don't show whether spin–orbit coupling has inverted the bands.", "Without spin–orbit coupling, the gap in r²SCAN+rVV10 of a compound of Pb, Bi or Po can be far wider than the real one, as it is in PbTe and Bi₂Te₃.", "With spin–orbit coupling a gap in r²SCAN+rVV10 is usually too narrow, unless the bands are inverted, so it needn't be nearer the real one than the gap without."], "structure": {"cell": {"a": 8.229, "c": 7.032}, "sites": [["Ga", "4d", 0, 0.5, 0.25], ["Po", "2a", 0, 0, 0], ["Po", "8h", 0.1958, 0.3343, 0]], "relaxed_in": "r²SCAN+rVV10", "starting_structure": "a guess, made by putting other elements into another crystal's structure, with its cell estimated from like compounds, by learned potentials and a fit to DFT's volumes"}, "values": {"mean_charges_e": {"Ga": 0.48, "Po": -0.19}, "charges_of_unlike_sites_e": {"Po1": 0.13, "Po2": -0.27}, "mean_basin_volumes_Å3": {"Ga": 18.9, "Po": 40.1}}, "ground_state": {"method": "r²SCAN+rVV10", "program": "our DFT code", "energy_above_hull_meV_per_atom": 0, "magnetic_order": "none"}, "run_times": {"this_property": ["Our DFT code, r²SCAN+rVV10 single point with Bader charges (7 atoms, 192 k-points): 38 s on 4 vCPUs (Intel Xeon)."]}}